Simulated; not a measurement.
{"formula": "Na3Fe2Se4", "space_group": "Pnma", "property": "orbital make-up of the electronic states", "method": {"name": "r²SCAN, with Löwdin's projections of the states", "program": "our DFT code", "known_error": "In our tests on 61 crystals, our DFT code and VASP agreed within 0.05 eV on a centre and 1 point on a share nine times in ten, but another choice of orbitals often changes a share by 10 to 60% of itself, and typically moves a centre by 0.1 eV, or by 0.3 for an early metal's d and 0.7 for a metal's p."}, "notes": ["Our DFT code projects the states on free atoms' orbitals, made orthogonal by Löwdin's method, and our own script averages over energy, so counts and shares are approximate.", "A shell's centre is the mean energy of the middle 80% of its filled states, over all its element's atoms, and its marks are the means around their 10% and 90% points. Its count includes its share of the bonds, so a formally empty shell has one too.", "Energies are from the valence-band top, and states are counted down to −12 eV, or −17 for Se 4p. A shell may have gaps between its marks, so its centre is a mean and needn't be a level. Weight in a distant band can pull a mark far out, and the centre too.", "The shares of the highest filled and the lowest empty state are means over any states that are degenerate with them. Those within 0.3 eV can differ, since a flatter band nearby can outweigh that state.", "The rest of the states lies in shells that aren't named, such as most elements' outer s, or in no orbital, as between the atoms. Most metals' empty p shells aren't projected on, so their neighbours' counts and shares take in part of that weight.", "These states are calculated without spin–orbit coupling, which would split Se 4p.", "The remaining notes are on the crystal's structure and ground state.", "r²SCAN can choose the wrong magnetic order, or give one to a crystal that really has none."], "caution": "The crystal's structure or ground state is in some doubt; see the notes after the results.", "values": {"filled_shells": {"Fe 3d": {"electrons_per_atom": 6.3, "centre_eV": -3.29, "lower_mark_eV": -4.6, "upper_mark_eV": -0.6}, "Se 4p": {"electrons_per_atom": 5.0, "centre_eV": -2.23, "lower_mark_eV": -4.2, "upper_mark_eV": -0.6}}, "shares_within_0.3_eV_of_the_valence_band_top_percent": {"Fe 3d": 54, "Se 4p": 42, "the rest": 4}, "shares_within_0.3_eV_of_the_conduction_band_bottom_percent": {"Fe 3d": 76, "Se 4p": 17, "the rest": 6}, "shares_of_the_highest_filled_state_percent": {"Fe 3d": 60, "Se 4p": 35, "the rest": 5}, "shares_of_the_lowest_empty_state_percent": {"Fe 3d": 90, "Se 4p": 5, "the rest": 6}}, "structure": {"cell": {"a": 6.939, "b": 10.908, "c": 11.189}, "sites": [["Na", "4c", 0.073, 0.25, 0.2402], ["Na", "8d", 0.037, 0.0851, 0.8547], ["Fe", "8d", 0.0437, 0.1188, 0.5298], ["Se", "4c", 0.3029, 0.25, 0.462], ["Se", "4c", 0.3685, 0.25, 0.8363], ["Se", "8d", 0.1731, 0.5572, 0.6319]], "relaxed_in": "r²SCAN", "starting_structure": "a measured one from the Crystallography Open Database"}, "ground_state": {"method": "r²SCAN", "program": "our DFT code", "energy_above_hull_meV_per_atom": 0, "magnetic_order": "antiferromagnetic"}, "notes_on_the_results": {"notes": ["The remaining notes are on the crystal's structure and ground state.", "Against the structure on which the magnetic orders were first compared, the lowest one's relaxation strains the crystal by up to 1.5% and shifts atoms by up to 0.15 Å.", "Without a U, the gap in r²SCAN of a compound with moments on an open d shell can be several times too narrow."]}, "run_times": {"this_property": ["Our DFT code, r²SCAN single point with density of states (36 atoms, 36 k-points, 200-point k-mesh for the density of states, spin-polarised): 15 min on 16 vCPUs (Intel Xeon)."]}}